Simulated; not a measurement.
{"formula": "Sr3MgTa2O9", "space_group": "P-3m1", "property": "dielectric response", "method": {"name": "r²SCAN perturbation theory, at 0 K", "program": "dft", "known_error": "In our tests against measurements, in r²SCAN, electronic permittivities under 5, in transition metals' compounds, were typically 10% off (4 crystals), and static ones over 40 were from 6 to 130% too high, the largest worst (8, mostly measured at room temperature)."}, "notes": ["The indices and the reflectance, at normal incidence, hold well below the gap and above the vibrations, and the polarisability is by Clausius and Mossotti's relation. A single permittivity is a mean over directions, and the single index and the reflectance follow from the mean electronic permittivity. The principal indices are listed lowest first, and the birefringence is their spread.", "Tensors have x along a and y in the plane of a and b, and a Born tensor is that of the atom at its site's listed position, with a row for each direction of the field. An element's sites are numbered in the structure's order.", "The listed frequencies are harmonic, at Γ and transverse, with each degenerate set given once, and a negative one is imaginary. Stability away from Γ wasn't calculated.", "The values leave out spin–orbit coupling.", "The remaining notes are on the crystal's structure and ground state.", "A real form can lie above another if it is made at high pressure or temperature. DFT can also misrank two forms, as r²SCAN puts rutile above anatase, and hcp Co above bcc.", "In a wide-gap oxide of Ti, V, Nb, Ta, Mo or W, the gap in r²SCAN is typically 0 to 15% below the measured edge of absorption, by our tests."], "caution": "Some of these results are doubtful; see the notes after them.", "structure": {"cell": {"a": 5.656, "c": 6.954}, "sites": [["Sr", "1a", 0, 0, 0], ["Sr", "2d", "1/3", "2/3", 0.3376], ["Mg", "1b", 0, 0, 0.5], ["Ta", "2d", "1/3", "2/3", 0.8209], ["O", "3e", 0.5, 0, 0], ["O", "6i", 0.1692, 0.8308, 0.672]], "relaxed_in": "r²SCAN", "starting_structure": "a calculated one from the Materials Project"}, "values": {"static_permittivity": 42.5, "electronic_permittivity": 4.02, "ionic_permittivity": 38.5, "refractive_index": 2.0, "principal_refractive_indices": [1.989, 2.012, 2.012], "birefringence": 0.023, "reflectance_below_the_gap": 0.112, "electronic_polarisability_Å3_per_formula_unit": 23.1, "static_permittivity_tensor": [[46.4, 0, 0], [0, 46.4, 0], [0, 0, 34.8]], "electronic_permittivity_tensor": [[4.05, 0, 0], [0, 4.05, 0], [0, 0, 3.96]], "born_charges_e": [{"site": "Sr1", "mean": 2.52, "tensor": [[2.77, 0, 0], [0, 2.77, 0], [0, 0, 2.01]]}, {"site": "Sr2", "mean": 2.57, "tensor": [[2.44, 0, 0], [0, 2.44, 0], [0, 0, 2.82]]}, {"site": "Mg", "mean": 2.66, "tensor": [[2.61, 0, 0], [0, 2.61, 0], [0, 0, 2.75]]}, {"site": "Ta", "mean": 6.31, "tensor": [[6.48, 0, 0], [0, 6.48, 0], [0, 0, 5.96]]}, {"site": "O1", "mean": -2.78, "tensor": [[-1.72, 0, 0], [0, -3.94, -1.69], [0, -1.33, -2.66]]}, {"site": "O2", "mean": -2.43, "tensor": [[-2.74, 0.5, -0.6], [0.5, -2.16, 0.35], [-0.71, 0.41, -2.39]]}], "infrared_active_frequencies_cm-1": [43, 91, 93, 102, 110, 206, 233, 267, 361, 369, 412, 442, 585, 645, 698, 879], "permittivity_that_each_adds": [0.13, 0.41, 15.1, 7.04, 4.13, 2.96, 4.76, 2.26, 0.15, 0.28, 0.04, 0.06, 0.55, 0.37, 0.27, 0.0], "other_optical_frequencies_cm-1": [-23, 35, 80, 97, 100, 213, 221, 241, 383, 428, 645, 852], "highest_polar_longitudinal_frequency_cm-1": 880}, "measured": ["Measured: static permittivity 22 (ceramic, at microwave frequency).", "Measured: static permittivity 21 (perovskite)."], "ground_state": {"method": "r²SCAN", "program": "dft", "energy_above_hull_meV_per_atom": 10, "magnetic_order": "none"}, "notes_on_the_results": {"notes": ["Of the 38.5 that the ions add to the mean permittivity, 15.1 comes from the vibration at 93 cm⁻¹ (kinetic energy 67% Sr, 21% O and 12% Ta), 7.04 from that at 102 cm⁻¹ (71% Sr and 23% O) and 4.76 from that at 233 cm⁻¹ (72% O and 24% Ta).", "The lowest optical vibration's kinetic energy is 100% O, and the highest one's 99% O.", "The lowest frequency is too near zero to tell whether the crystal would distort, since for such a vibration a real one under 32 cm⁻¹ can't be told from an imaginary one.", "By site, the lowest vibration's kinetic energy is 51% O1 and 49% O2.", "The structure's symmetry forbids piezoelectricity.", "The remaining notes are on the crystal's structure and ground state.", "The crystal lies 10 meV per atom above another structure of this formula, one from our own calculations in space group P-3c1."]}, "run_times": {"this_property": ["r²SCAN DFPT Γ-point phonons, permittivity and Born charges with their ground state (15 atoms, 4×4×4 k-mesh, 4×4×4 k-mesh for the density and further k-points of its own for the field's response): 26 s on 16 vCPUs (AMD EPYC)."]}}